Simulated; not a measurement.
{"formula": "MgS", "space_group": "P6_3mc", "property": "large polarons", "method": {"name": "r²SCAN, by Fröhlich's model and Feynman's solution of it, from the band masses, the Born charges and the vibrations at Γ", "program": "dft", "known_error": "In our tests on six simple semiconductors and halides, the electrons' coupling lay within 20% of the value that follows from measurements in five (listed by Devreese, arXiv:cond-mat/0004497) and was half of it in CuCl (whose measured phonon we took from memory), and holes, edges of d or f bands and compounds of Pb, Bi or Po weren't tested."}, "notes": ["Masses are in electron masses, at the polar phonons' energy from each band edge, and α is the Fröhlich coupling. The model leaves out short-range forces, which can trap a carrier whatever its α.", "The remaining notes are on the crystal's structure and ground state.", "The gap in r²SCAN is typically 20 to 30% too narrow, by our tests."], "structure": {"cell": {"a": 4.011, "c": 19.543}, "sites": [["Mg", "2a", 0, 0, 0], ["Mg", "2b", "1/3", "2/3", 0.166], ["Mg", "2b", "1/3", "2/3", 0.833], ["S", "2a", 0, 0, 0.1253], ["S", "2b", "1/3", "2/3", 0.2916], ["S", "2b", "1/3", "2/3", 0.9586]], "relaxed_in": "r²SCAN", "starting_structure": "a calculated one from the Alexandria database"}, "values": {"electron_frohlich_coupling": 0.895, "electron_polaron_binding_meV": 49, "electron_polaron_mass_m_e": 0.33, "hole_frohlich_coupling": 2.46, "hole_polaron_binding_meV": 137, "hole_polaron_mass_m_e": null, "mean_longitudinal_polar_phonon_meV": 54}, "ground_state": {"method": "r²SCAN", "program": "dft", "energy_above_hull_meV_per_atom": 29, "magnetic_order": "none"}, "notes_on_the_results": {"notes": ["ε∞ is 3.76 and ε₀ is 6.27, and 1/ε∞ − 1/ε₀, as a mean over directions, is 0.106. The longitudinal polar modes that screen most lie at about 54 meV.", "Electrons, at Γ: the conductivity mass is 0.28, and α uses ⟨√m⟩² = 0.28. Summed over the polar modes, α is 0.90, and with a mean phonon of 54 meV the length √(ħ/2mω) is 16.0 Å. The polaron is bound by 48.5 meV, and its mass is 0.33.", "Holes, at Γ: the conductivity mass is 2.5, and α uses ⟨√m⟩² = 2.1, over 3 bands. Summed over the polar modes, α is 2.46, and with a mean phonon of 54 meV the length √(ħ/2mω) is 5.8 Å. The polaron is bound by 137 meV, and its mass is 4.3. With the band's anisotropy, the coupling adds to the polaron's mass, to first order, as α = 2.74 would in a round band. The bands' mixing, which is left out, would make the polaron heavier. By direction and band, the masses run from about 0.35 to 4.7 or more, so one mass stands for them only roughly. So heavy a carrier, with so short a length, may really be a small polaron, which this model doesn't describe. By another interpolation of the bands, summed over the whole zone with any other valleys, the conductivity mass is about 2.2 instead, so the polaron's mass counts as no value.", "Each band within 0.12 eV of an edge is calculated out to 0.4 Å⁻¹ from it, and interpolated smoothly between the calculated directions. The conductivity mass is from the carriers' mean squared speed in those bands, by Boltzmann's weights. Their kT is set to two fifths of the phonons' energy, so that a parabolic band's current would be carried at that energy.", "For the coupling and the range of masses, a band is taken as a parabola in each direction, which understates α and the polaron's mass where it flattens further out. Where it doesn't reach the phonons' energy, the parabola is fitted where it comes nearest to that, and is rough. In the coupling, a split-off band counts by its Boltzmann factor at 300 K, or is left out if it's over 0.04 eV away and flat in some direction. A polaron's mass is the conductivity mass times the factor that Feynman's whole solution gives for the ellipsoid that best fits its band.", "The remaining notes are on the crystal's structure and ground state.", "The crystal lies 29 meV per atom above another structure of this formula, a measured one (COD 9008672) in space group Fm-3m."]}, "run_times": {"this_property": ["r²SCAN DFPT Γ-point phonons, permittivity and Born charges with their ground state (12 atoms, 72 k-points, further k-points of its own for the field's response): 44 s on 16 vCPUs (Intel Xeon).", "r²SCAN single point with band energies (12 atoms, 72 k-points, bands at 42 k-points): 40 s on 4 vCPUs (Intel Xeon).", "Together these used 14 vCPU-minutes."]}}